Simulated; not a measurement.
{"formula": "Sr2La4Sn3O2", "space_group": "I4/mmm", "property": "optical response and colour of a metal", "method": {"name": "r²SCAN", "program": "dft", "known_error": "In our tests on 21 metals, its reflectance near 633 nm missed the measured one by 4 percentage points in the median, but by 19 to 28 in copper, TiN and AuAl₂, and in an earlier test by 38 in VN."}, "notes": ["The spectrum is that of independent particles, without local fields or spin–orbit coupling. The free electrons' damping isn't calculated, but taken as 0.1 eV. The transitions between bands are smeared by 0.1 eV, and their lifetimes, which would smooth peaks and dips, are left out.", "A reflectance is a flat surface's at normal incidence, and the colour is that of its mirror reflection in daylight. They and ε are means over polarisations. The film is free-standing and has that mean ε, and the sunlight is AM1.5G. The sphere is far smaller than the wavelength, and a value for a range is a mean over photon energy.", "r²SCAN misplaces the f levels of La, so the transitions from or to them are unreliable."], "caution": "Some of these results are doubtful; see the notes after them.", "values": {"unscreened_plasma_energy_of_free_electrons_eV": null, "polarisation_of_plasmon_and_onset": "none, as they are those of the mean ε", "lowest_plasmon_eV": null, "interband_onset_eV": null, "reflectance_percent": {"450 nm": 43, "550 nm": 40, "633 nm": 37, "650 nm": 37}, "permittivity_at_633_nm": {"ε1": 6.6, "ε2": 10}, "interband_ε2": {"0.5 eV": 20, "0.75 eV": 17, "1 eV": 12, "1.25 eV": 13, "1.5 eV": 11, "2 eV": 10, "3 eV": 9.3, "5 eV": 5.1}, "colour_CIELAB": {"L*": 70, "a*": -4, "b*": -3, "C*": 5}, "sunlight_absorbed_by_an_opaque_piece_percent": 59, "daylight_through_a_10_nm_film_percent": 34, "width_of_hyperbolic_range_eV": 0.0, "absorption_of_a_small_sphere_in_water_um2_per_um3": {"400 to 700 nm": 17, "700 to 1350 nm": 6.6}, "mean_interband_ε2_from_800_to_2500_nm": 14}, "structure": {"cell": {"a": 5.01, "c": 26.35}, "sites": [["Sr", "4e", 0, 0, 0.3013], ["La", "8g", 0, 0.5, 0.0858], ["Sn", "2a", 0, 0, 0], ["Sn", "4e", 0, 0, 0.1707], ["O", "4e", 0, 0, 0.4021]], "relaxed_in": "r²SCAN", "starting_structure": "a calculated one from the Alexandria database"}, "ground_state": {"method": "r²SCAN", "program": "dft", "energy_above_hull_meV_per_atom": 44, "magnetic_order": "none"}, "notes_on_the_results": {"notes": ["In this method it is a semimetal, whose few free carriers depend on how the Fermi level is smeared. Their plasma energy comes out about 1.4 eV (1.6 across c and 0.7 along c), which is too rough to count as a value, and the plasmon gets none either.", "Up to 8 eV, the mean ε₂ of the transitions between bands has local peaks of 15 at 2.4 eV and 6.6 at 5.7 eV. It is already over 1 at 0.3 eV, the lowest energy that is looked at, so no onset is given.", "The absorption of a small sphere of it in water has no strong, clear peak between 0.5 and 5 eV, but rises to 58 μm² per μm³ by 5 eV. The sphere's plasmon needs ε₁ near −3.5 and a small ε₂.", "From 4.16 eV to 4.90 eV, ε₁ is negative for one polarisation and positive for another, and that is the widest of several such stretches. But to count as hyperbolic it has to be larger in size than ε₂ in both, and no such range is 0.05 eV wide. Within that stretch it comes nearest at 4.36 eV, where ε is 2.2 + 6.5i across c and −1.6 + 6.7i along c."]}, "run_times": {"this_property": ["r²SCAN single point with independent-particle optics (11 atoms, 243 k-points, 208 bands, k·p interpolation between the k-points): 2.2 min on 4 vCPUs (AMD EPYC)."]}}